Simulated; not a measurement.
{"formula": "Ti3TaGa2N2", "space_group": "P3m1", "property": "optical response and colour of a metal", "method": {"name": "r²SCAN", "program": "dft", "known_error": "In our tests on 21 metals, its reflectance near 633 nm missed the measured one by 4 percentage points in the median, but by 19 to 28 in copper, TiN and AuAl₂, and in an earlier test by 38 in VN."}, "notes": ["The spectrum is that of independent particles, without local fields or spin–orbit coupling. The free electrons' damping isn't calculated, but taken as 0.1 eV. The transitions between bands are smeared by 0.1 eV, and their lifetimes, which would smooth peaks and dips, are left out.", "A reflectance is a flat surface's at normal incidence, and the colour is that of its mirror reflection in daylight. They and ε are means over polarisations. The film is free-standing and has that mean ε, and the sunlight is AM1.5G. The sphere is far smaller than the wavelength, and a value for a range is a mean over photon energy. The dip is the lowest clear local minimum from 390 to 750 nm, and its place is only rough.", "The lowest plasmon is taken as the first energy at which ε₁ rises through zero with an ε₂ under 2, or under 5 if that zero is sharp. The strongest peak of energy loss can lie far higher. Over 8 eV ε₁ often grazes zero, so the plasmon can be many eV wide, and another zero could have counted. Its energy hasn't been tested against measurement."], "values": {"unscreened_plasma_energy_of_free_electrons_eV": 3.67, "least_unscreened_plasma_energy_over_polarisations_eV": 2.48, "polarisation_of_plasmon_and_onset": "across c", "lowest_plasmon_eV": 16.14, "interband_onset_eV": null, "reflectance_percent": {"450 nm": 54, "550 nm": 54, "633 nm": 51, "650 nm": 51}, "permittivity_at_633_nm": {"ε1": 6.2, "ε2": 22}, "dip_in_reflectance": {"wavelength_nm": 710, "reflectance_percent": 50}, "interband_ε2": {"0.5 eV": 48, "0.75 eV": 31, "1 eV": 32, "1.25 eV": 29, "1.5 eV": 22, "2 eV": 21, "3 eV": 13, "5 eV": 11}, "colour_CIELAB": {"L*": 78, "a*": -4, "b*": 0, "C*": 4}, "sunlight_absorbed_by_an_opaque_piece_percent": 45, "daylight_through_a_10_nm_film_percent": 19, "width_of_hyperbolic_range_eV": 0.0, "absorption_of_a_small_sphere_in_water_um2_per_um3": {"400 to 700 nm": 13, "700 to 1350 nm": 5.2}, "mean_interband_ε2_from_800_to_2500_nm": 31}, "structure": {"cell": {"a": 3.001, "c": 13.434}, "sites": [["Ti", "1a", 0, 0, 0], ["Ti", "1a", 0, 0, 0.3214], ["Ti", "1b", "1/3", "2/3", 0.4934], ["Ta", "1b", "1/3", "2/3", 0.8182], ["Ga", "1a", 0, 0, 0.6533], ["Ga", "1b", "1/3", "2/3", 0.1604], ["N", "1c", "2/3", "1/3", 0.407], ["N", "1c", "2/3", "1/3", 0.9164]], "relaxed_in": "r²SCAN", "starting_structure": "a calculated one, made by putting other elements into a structure from the Materials Project or the Crystallography Open Database and relaxing it with the learned potential PET-OMat"}, "ground_state": {"method": "r²SCAN", "program": "dft", "energy_above_hull_meV_per_atom": 59, "magnetic_order": "none"}, "notes_on_the_results": {"notes": ["The free electrons' plasma energy is 3.67 eV (4.1 across c and 2.5 along c). The plasmon is given for light polarised across c, where the crystal conducts best. That polarisation's ε₁ first rises through zero at 0.83 eV, but with an ε₂ of 33 that is too damped to count as a plasmon. The lowest zero that is sharp, or has little loss, is the plasmon at 16.14 eV.", "Up to 8 eV, the mean ε₂ of the transitions between bands has a local peak of 12 at 5.3 eV. For light polarised across c, the ε₂ of the transitions between bands is already over 1 at 0.3 eV, the lowest energy that is looked at, so no onset is given. A clear window, in which it stays under 1 just above the plasmon, is looked for only where the plasmon lies under 5 eV.", "At 633 nm, depending on the polarisation, it reflects 52% across c and 49% along c, a contrast of 3 points.", "The absorption of a small sphere of it in water has no strong, clear peak between 0.5 and 5 eV, but rises to 35 μm² per μm³ by 5 eV. The sphere's plasmon needs ε₁ near −3.5 and a small ε₂.", "From 2.34 eV to 3.26 eV, ε₁ is negative for one polarisation and positive for another, and that is the widest of several such stretches. But to count as hyperbolic it has to be larger in size than ε₂ in both, and no such range is 0.05 eV wide. Within that stretch it comes nearest at 2.47 eV, where ε is −4.9 + 23i across c and 4.3 + 20i along c."]}, "run_times": {"this_property": ["r²SCAN single point with independent-particle optics (8 atoms, 784 k-points, 98 bands, k·p interpolation between the k-points): 82 s on 4 vCPUs (AMD EPYC)."]}}